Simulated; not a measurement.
{"material": "Ca on 4H-SiC(0001)", "family": "contacts to silicon carbide", "design": {"semiconductor": "4H-SiC", "face": "(0001)", "contact": "Ca"}, "name": "Ca on 4H-SiC(0001)", "semiconductor": "4H-SiC", "semiconductor_face": "(0001)", "contact": "Ca", "contact_structure": "fcc", "contact_space_group": "Fm-3m", "spin": "none, so any magnetic order is left out", "terminating_element": null, "segregated_element": null, "method": "Periodic cells of alternating semiconductor and contact, each with two interfaces and its own orientation of the contact, which takes the strain. The learned potential PET-MAD chose each cell's endings and arrangement. Our DFT code then relaxed all but the semiconductor's middle in r²SCAN (PAW, 480 eV). A barrier joins r²SCAN's Fermi level to the bulk's HSE06 band edges through the electrostatic potential in that middle, with spin–orbit coupling in the valence edge. It is the named face's, and the interface energy is the mean of that face's and the opposite one's. The interface energy is against the bulk semiconductor and the strained contact, whose strain energy is the learned potential's, at the chemical potentials given, which are in the middle of any range that is left free, and against the pure element for any added atoms. That with no reservoir has each cell at the potentials that favour it least, of those that the two crystals allow. A relaxation has settled once its forces are under 0.12 eV/Å and the next step promises under 0.03 eV, or once they are under 0.35 eV/Å and two steps have gained under 0.03 eV.", "check_against_measurements": {"summary": "This method failed its comparison with measurements on such contacts. Against 8 published barriers of cleanly laid or reacted contacts on bare 6H-SiC, it was 0.39 eV off (root mean square), and 0.18 eV too high on average. Seven more, on oxygen-covered 3C-SiC, were 0.71 eV too low. Over all 15, the difference between two contacts was 0.51 eV off, which is worse than the 0.41 eV of predicting none, and had the right sign in only 12 of 23 pairs that differ by 0.2 eV or more. Most compounds, and interface energies, are unchecked. The calculated gaps are 0.11 to 0.14 eV under the measured ones in Hara's thesis (Kyoto University). So these values are this method's, and aren't known to be a real contact's.", "properties": {}}, "notes": ["on this polar face the barrier is rough, as the potential's slope in the semiconductor's middle is followed in a straight line to the face", "every interface is clean and at 0 K; the search lets the outer 3 to 4 Å of each crystal mix, which for a reactive metal can take up most or all of the contact, as that may be only 11 Å thick", "the search is short and can miss the lowest arrangement, and the barriers have no image lowering or band bending", "the k-mesh is shifted to leave out the zone's centre, so states at a band's very edge aren't sampled; a negative barrier means that the Fermi level lies in the band, and its size is rough", "VASP supplied the band edges' small steps from the k-mesh to the true extrema, and the spin–orbit shift", "the search could add or remove outer atoms, so the element that meets the contact needn't be the one that usually ends this face"], "caution": "Some of these results are doubtful; see the notes after them.", "electron_barrier_eV": 1.0, "hole_barrier_eV": 2.14, "hse06_band_gap_eV": 3.14, "interface_energy_J_per_m2": 1.16, "interface_energy_with_no_reservoir_J_per_m2": 1.23, "values_are": "means over the cells", "cells_without_a_result": 0, "barrier_standard_error_eV": 0.16, "barrier_standard_error_is": "from the 0.27 eV by which such a contact's cells usually scatter", "chemical_potentials_against_the_elements_eV": {"Si": -0.36, "C": -0.36, "Ca": 0.0}, "cells": [{"contact_face": "(100)", "contact_strains_percent": [-0.6, -4.3], "area_angstrom2": 73.7, "formula": "C81Ca27Si83", "electron_barrier_eV": 0.77, "hole_barrier_eV": 2.37, "interface_energy_J_per_m2": 1.03, "rough_electron_barrier_at_the_opposite_face_eV": 2.04, "k_mesh": [6, 2, 1], "largest_force_eV_per_angstrom": 0.204, "relaxation_settled": true, "thickest_mixed_layer_angstrom": 0.0, "contact_atoms": 27, "contact_atoms_over_3.6_angstrom_from_the_semiconductors": 13, "structure_from_the_learned_potential": {"lattice_angstrom": [[0.0, 5.327, 0.0], [-13.841, -2.664, 0.0], [4.285, -1.665, 37.501]], "species": ["Ca", "Ca", "Ca", "Ca", "Ca", "Ca", "Ca", "Ca", "Ca", "Ca", "Ca", "Ca", "C", "C", "C", "C", "C", "C", "C", "C", "C", "Si", "Si", "Si", "Si", "Si", "Si", "Si", "Si", "Si", "C", "C", "C", "C", "C", "C", "C", "C", "C", "Si", "Si", "Si", "Si", "Si", "Si", "Si", "Si", "Si", "C", "C", "C", "C", "C", "C", "C", "C", "C", "Si", "Si", "Si", "Si", "Si", "Si", "Si", "Si", "Si", "C", "C", "C", "C", "C", "C", "C", "C", "C", "Si", "Si", "Si", "Si", "Si", "Si", "Si", "Si", "Si", "C", "C", "C", "C", "C", "C", "C", "C", "C", "Si", "Si", "Si", "Si", "Si", "Si", "Si", "Si", "Si", "C", "C", "C", "C", "C", "C", "C", "C", "C", "Si", "Si", "Si", "Si", "Si", "Si", "Si", "Si", "Si", "C", "C", "C", "C", "C", "C", "C", "C", "C", "Si", "Si", "Si", "Si", "Si", "Si", "Si", "Si", "Si", "C", "C", "C", "C", "C", "C", "C", "C", "C", "Si", "Si", "Si", "Si", "Si", "Si", "Si", "Si", "Si", "C", "C", "C", "C", "C", "C", "C", "C", "C", "Si", "Si", "Si", "Si", "Si", "Si", "Si", "Si", "Si", "Si", "Si", "Ca", "Ca", "Ca", "Ca", "Ca", "Ca", "Ca", "Ca", "Ca", "Ca", "Ca", "Ca", "Ca", "Ca", "Ca"], "cartesian_positions_angstrom": [[-9.222, -0.859, -15.741], [-3.664, 4.384, -15.712], [-0.924, 1.718, -15.712], [-6.433, 1.756, -15.687], [-12.006, 1.756, -15.706], [-1.156, 4.016, -12.405], [-3.421, 1.364, -12.404], [-5.596, 3.767, -12.318], [-12.838, -1.572, -12.316], [-9.223, 3.544, -12.227], [-7.469, 0.932, -12.206], [-10.98, 0.929, -12.208], [-9.23, -0.002, -10.484], [-10.798, 2.662, -10.47], [-7.663, 2.662, -10.465], [-12.342, -0.01, -10.423], [-6.121, -0.011, -10.417], [-0.04, -0.006, -10.405], [-4.582, 2.658, -10.401], [-1.566, 2.675, -10.391], [-3.06, 0.011, -10.389], [-9.23, 1.768, -9.806], [-12.364, 1.771, -9.791], [-7.661, -0.898, -9.795], [-6.098, 1.771, -9.788], [-10.799, -0.898, -9.797], [-0.06, 1.781, -9.776], [-4.563, 4.445, -9.771], [-1.566, 4.454, -9.732], [-3.058, 1.79, -9.728], [-9.229, 1.776, -7.908], [-7.693, -0.89, -7.895], [-10.765, -0.89, -7.897], [-12.304, 1.774, -7.885], [-6.153, 1.774, -7.882], [-0.005, 1.773, -7.865], [-4.612, 4.436, -7.861], [-1.54, 4.437, -7.835], [-3.077, 1.774, -7.832], [-7.688, 0.887, -7.266], [-10.768, 0.886, -7.267], [-9.228, 3.55, -7.267], [-12.308, -1.778, -7.257], [-6.149, 3.549, -7.255], [-13.841, 0.884, -7.24], [-4.616, 0.883, -7.238], [-1.537, 0.886, -7.224], [-3.078, 3.55, -7.223], [-1.536, 0.888, -5.332], [-12.3, -1.777, -5.355], [-13.837, 0.887, -5.343], [-9.228, -1.778, -5.364], [-10.763, 0.886, -5.363], [-6.154, 3.55, -5.354], [-7.692, 0.886, -5.362], [-3.078, 3.552, -5.331], [-4.618, 0.887, -5.341], [-13.838, -0.889, -4.726], [-10.765, -0.889, -4.734], [-12.301, 1.775, -4.731], [-7.691, -0.89, -4.734], [-9.228, 1.774, -4.734], [-4.617, 4.439, -4.725], [-6.155, 1.775, -4.73], [-1.536, 4.439, -4.723], [-3.078, 1.775, -4.723], [-13.841, -0.888, -2.836], [-10.765, -0.888, -2.836], [-12.303, 1.776, -2.836], [-7.69, -0.888, -2.836], [-9.227, 1.776, -2.836], [-4.614, 4.44, -2.836], [-6.152, 1.776, -2.836], [-1.538, 4.44, -2.836], [-3.076, 1.776, -2.836], [-12.303, 0.0, -2.205], [-9.227, 0.0, -2.205], [-10.765, 2.664, -2.205], [-6.152, 0.0, -2.205], [-7.69, 2.664, -2.205], [-3.076, 0.0, -2.205], [-4.614, 2.664, -2.205], [0.0, 0.0, -2.205], [-1.538, 2.664, -2.205], [-12.303, 0.0, -0.312], [-9.227, 0.0, -0.312], [-10.765, 2.664, -0.312], [-6.152, 0.0, -0.312], [-7.69, 2.664, -0.312], [-3.076, 0.0, -0.312], [-4.614, 2.664, -0.312], [0.0, 0.0, -0.312], [-1.538, 2.664, -0.312], [-13.841, -0.888, 0.312], [-10.765, -0.888, 0.312], [-12.303, 1.776, 0.312], [-7.69, -0.888, 0.312], [-9.227, 1.776, 0.312], [-4.614, 4.44, 0.312], [-6.152, 1.776, 0.312], [-1.538, 4.44, 0.312], [-3.076, 1.776, 0.312], [-13.841, -0.888, 2.199], [-10.765, -0.888, 2.199], [-12.303, 1.776, 2.199], [-7.69, -0.888, 2.199], [-9.227, 1.776, 2.199], [-4.614, 4.44, 2.199], [-6.152, 1.776, 2.199], [-1.538, 4.44, 2.199], [-3.076, 1.776, 2.199], [-1.538, 0.888, 2.83], [-12.303, -1.776, 2.83], [-13.841, 0.888, 2.83], [-9.227, -1.776, 2.83], [-10.765, 0.888, 2.83], [-6.152, 3.552, 2.83], [-7.69, 0.888, 2.83], [-3.076, 3.552, 2.83], [-4.614, 0.888, 2.83], [-1.529, 0.881, 4.737], [-12.306, -1.772, 4.738], [-13.848, 0.881, 4.737], [-9.224, -1.773, 4.735], [-10.766, 0.898, 4.727], [-6.154, 3.554, 4.734], [-7.688, 0.88, 4.723], [-3.071, 3.556, 4.738], [-4.611, 0.898, 4.727], [-13.843, -0.891, 5.371], [-10.765, -0.873, 5.334], [-12.317, 1.773, 5.34], [-7.688, -0.889, 5.359], [-9.215, 1.772, 5.335], [-4.612, 4.454, 5.334], [-6.162, 1.772, 5.335], [-1.534, 4.437, 5.371], [-3.06, 1.773, 5.339], [-4.612, -0.865, 7.226], [-10.764, -0.864, 7.227], [-3.055, 1.769, 7.234], [-12.321, 1.769, 7.234], [-9.204, 1.771, 7.233], [-6.173, 1.77, 7.233], [-7.688, -0.888, 7.282], [-1.531, 4.438, 7.296], [-0.004, 1.774, 7.296], [-10.764, 2.664, 7.743], [-4.612, 2.663, 7.743], [-3.07, 0.001, 7.883], [-12.307, 0.001, 7.884], [-6.15, 0.003, 7.883], [-9.226, 0.004, 7.883], [-7.688, 2.67, 7.899], [-13.835, 2.666, 7.927], [-1.541, 2.666, 7.926], [-4.626, 2.654, 9.568], [-10.754, 2.654, 9.568], [-3.079, -0.009, 9.83], [-12.3, -0.008, 9.832], [-9.238, 0.0, 9.838], [-6.141, 0.0, 9.84], [-13.811, 2.674, 9.884], [-1.57, 2.672, 9.882], [-7.69, 2.685, 9.894], [-4.61, 4.35, 10.31], [-10.769, -0.977, 10.31], [-12.207, 1.795, 10.341], [-3.173, 1.795, 10.343], [-6.083, 1.81, 10.348], [-9.296, 1.809, 10.348], [-1.53, 4.469, 10.568], [-0.009, 1.806, 10.571], [-7.689, -0.826, 10.576], [-10.644, 2.782, 12.286], [-4.745, 2.786, 12.288], [-7.698, 2.743, 13.034], [-13.487, 2.698, 13.037], [-1.903, 2.698, 13.04], [-5.107, 0.123, 13.217], [-10.295, 0.12, 13.222], [-10.5, 2.764, 15.847], [-4.897, 2.768, 15.847], [-13.244, 0.067, 16.056], [-2.15, 0.07, 16.059], [-7.698, 0.095, 16.095], [-7.71, 2.758, 18.884], [-4.93, 0.1, 18.855], [-13.223, 2.741, 18.905], [-10.474, 0.083, 18.854], [-2.167, 2.751, 18.907]]}, "structure_relaxed_in_r2scan": {"lattice_angstrom": [[0.0, 5.327, 0.0], [-13.841, -2.664, 0.0], [4.306, -1.641, 37.539]], "species": ["Ca", "Ca", "Ca", "Ca", "Ca", "Ca", "Ca", "Ca", "Ca", "Ca", "Ca", "Ca", "C", "C", "C", "C", "C", "C", "C", "C", "C", "Si", "Si", "Si", "Si", "Si", "Si", "Si", "Si", "Si", "C", "C", "C", "C", "C", "C", "C", "C", "C", "Si", "Si", "Si", "Si", "Si", "Si", "Si", "Si", "Si", "C", "C", "C", "C", "C", "C", "C", "C", "C", "Si", "Si", "Si", "Si", "Si", "Si", "Si", "Si", "Si", "C", "C", "C", "C", "C", "C", "C", "C", "C", "Si", "Si", "Si", "Si", "Si", "Si", "Si", "Si", "Si", "C", "C", "C", "C", "C", "C", "C", "C", "C", "Si", "Si", "Si", "Si", "Si", "Si", "Si", "Si", "Si", "C", "C", "C", "C", "C", "C", "C", "C", "C", "Si", "Si", "Si", "Si", "Si", "Si", "Si", "Si", "Si", "C", "C", "C", "C", "C", "C", "C", "C", "C", "Si", "Si", "Si", "Si", "Si", "Si", "Si", "Si", "Si", "C", "C", "C", "C", "C", "C", "C", "C", "C", "Si", "Si", "Si", "Si", "Si", "Si", "Si", "Si", "Si", "C", "C", "C", "C", "C", "C", "C", "C", "C", "Si", "Si", "Si", "Si", "Si", "Si", "Si", "Si", "Si", "Si", "Si", "Ca", "Ca", "Ca", "Ca", "Ca", "Ca", "Ca", "Ca", "Ca", "Ca", "Ca", "Ca", "Ca", "Ca", "Ca"], "cartesian_positions_angstrom": [[-9.219, -0.942, -15.669], [-3.669, 4.332, -15.715], [-0.911, 1.702, -15.709], [-6.452, 1.672, -15.718], [-12.006, 1.723, -15.705], [-1.187, 4.018, -12.388], [-3.412, 1.362, -12.388], [-5.622, 3.754, -12.282], [-12.823, -1.586, -12.275], [-9.226, 3.559, -12.162], [-7.481, 0.942, -12.184], [-10.975, 0.938, -12.184], [-9.232, 0.007, -10.483], [-10.803, 2.67, -10.468], [-7.663, 2.668, -10.464], [-12.345, -0.008, -10.422], [-6.121, -0.008, -10.419], [-0.043, -0.013, -10.405], [-4.58, 2.651, -10.404], [-1.568, 2.668, -10.39], [-3.058, 0.003, -10.389], [-9.233, 1.773, -9.799], [-12.371, 1.771, -9.786], [-7.655, -0.893, -9.789], [-6.092, 1.771, -9.785], [-10.808, -0.891, -9.79], [-0.07, 1.778, -9.773], [-4.556, 4.442, -9.771], [-1.57, 4.449, -9.725], [-3.056, 1.784, -9.724], [-9.228, 1.782, -7.904], [-7.696, -0.887, -7.893], [-10.765, -0.882, -7.894], [-12.306, 1.776, -7.88], [-6.156, 1.775, -7.88], [-0.006, 1.769, -7.863], [-4.613, 4.434, -7.862], [-1.542, 4.43, -7.834], [-3.078, 1.767, -7.833], [-7.69, 0.889, -7.263], [-10.77, 0.894, -7.264], [-9.232, 3.557, -7.264], [-12.307, -1.776, -7.256], [-6.151, 3.55, -7.255], [-13.842, 0.88, -7.241], [-4.62, 0.881, -7.24], [-1.538, 0.881, -7.226], [-3.081, 3.545, -7.224], [-1.539, 0.886, -5.331], [-12.306, -1.776, -5.35], [-13.842, 0.886, -5.342], [-9.228, -1.776, -5.358], [-10.768, 0.889, -5.357], [-6.151, 3.551, -5.351], [-7.689, 0.888, -5.357], [-3.077, 3.55, -5.33], [-4.615, 0.886, -5.341], [-13.844, -0.888, -4.725], [-10.768, -0.889, -4.735], [-12.307, 1.776, -4.731], [-7.688, -0.888, -4.735], [-9.228, 1.774, -4.736], [-4.614, 4.439, -4.725], [-6.15, 1.776, -4.73], [-1.538, 4.438, -4.722], [-3.078, 1.775, -4.722], [-13.841, -0.888, -2.836], [-10.765, -0.888, -2.836], [-12.303, 1.776, -2.836], [-7.69, -0.888, -2.836], [-9.227, 1.776, -2.836], [-4.614, 4.44, -2.836], [-6.152, 1.776, -2.836], [-1.538, 4.44, -2.836], [-3.076, 1.776, -2.836], [-12.303, 0.0, -2.205], [-9.227, 0.0, -2.205], [-10.765, 2.664, -2.205], [-6.152, 0.0, -2.205], [-7.69, 2.664, -2.205], [-3.076, 0.0, -2.205], [-4.614, 2.664, -2.205], [0.0, 0.0, -2.205], [-1.538, 2.664, -2.205], [-12.303, 0.0, -0.312], [-9.227, 0.0, -0.312], [-10.765, 2.664, -0.312], [-6.152, 0.0, -0.312], [-7.69, 2.664, -0.312], [-3.076, 0.0, -0.312], [-4.614, 2.664, -0.312], [0.0, 0.0, -0.312], [-1.538, 2.664, -0.312], [-13.841, -0.888, 0.312], [-10.765, -0.888, 0.312], [-12.303, 1.776, 0.312], [-7.69, -0.888, 0.312], [-9.227, 1.776, 0.312], [-4.614, 4.44, 0.312], [-6.152, 1.776, 0.312], [-1.538, 4.44, 0.312], [-3.076, 1.776, 0.312], [-13.841, -0.888, 2.199], [-10.765, -0.888, 2.199], [-12.303, 1.776, 2.199], [-7.69, -0.888, 2.199], [-9.227, 1.776, 2.199], [-4.614, 4.44, 2.199], [-6.152, 1.776, 2.199], [-1.538, 4.44, 2.199], [-3.076, 1.776, 2.199], [-1.538, 0.888, 2.83], [-12.303, -1.776, 2.83], [-13.841, 0.888, 2.83], [-9.227, -1.776, 2.83], [-10.765, 0.888, 2.83], [-6.152, 3.552, 2.83], [-7.69, 0.888, 2.83], [-3.076, 3.552, 2.83], [-4.614, 0.888, 2.83], [-1.532, 0.884, 4.735], [-12.305, -1.772, 4.735], [-13.846, 0.886, 4.736], [-9.229, -1.771, 4.732], [-10.759, 0.901, 4.723], [-6.15, 3.556, 4.732], [-7.69, 0.878, 4.719], [-3.075, 3.554, 4.735], [-4.621, 0.901, 4.722], [-13.843, -0.887, 5.366], [-10.769, -0.87, 5.338], [-12.311, 1.773, 5.342], [-7.69, -0.891, 5.355], [-9.212, 1.776, 5.34], [-4.611, 4.458, 5.336], [-6.168, 1.776, 5.338], [-1.537, 4.439, 5.367], [-3.067, 1.772, 5.341], [-4.612, -0.863, 7.219], [-10.77, -0.863, 7.222], [-3.056, 1.772, 7.228], [-12.328, 1.775, 7.229], [-9.203, 1.774, 7.228], [-6.178, 1.775, 7.226], [-7.69, -0.872, 7.27], [-1.524, 4.447, 7.28], [-0.012, 1.788, 7.278], [-10.764, 2.667, 7.744], [-4.617, 2.667, 7.743], [-3.068, 0.002, 7.886], [-12.311, 0.006, 7.888], [-6.145, 0.009, 7.884], [-9.235, 0.008, 7.887], [-7.69, 2.683, 7.9], [-13.835, 2.682, 7.928], [-1.548, 2.676, 7.927], [-4.629, 2.67, 9.561], [-10.755, 2.671, 9.563], [-3.078, 0.004, 9.826], [-12.309, 0.006, 9.828], [-9.242, 0.013, 9.823], [-6.142, 0.013, 9.822], [-13.81, 2.68, 9.852], [-1.574, 2.682, 9.852], [-7.693, 2.692, 9.868], [-4.609, 4.366, 10.315], [-10.776, -0.959, 10.315], [-12.212, 1.811, 10.33], [-3.172, 1.81, 10.328], [-6.092, 1.818, 10.348], [-9.294, 1.818, 10.349], [-1.516, 4.47, 10.569], [-0.027, 1.804, 10.568], [-7.693, -0.822, 10.565], [-10.681, 2.764, 12.262], [-4.708, 2.762, 12.263], [-7.693, 2.758, 13.044], [-13.505, 2.634, 12.996], [-1.885, 2.635, 12.992], [-5.299, 0.099, 13.199], [-10.09, 0.099, 13.202], [-10.518, 2.746, 15.787], [-4.865, 2.753, 15.797], [-13.251, 0.012, 16.044], [-2.13, 0.02, 16.051], [-7.679, 0.042, 16.168], [-7.658, 2.747, 18.899], [-4.899, 0.081, 18.863], [-13.221, 2.701, 18.856], [-10.479, 0.034, 18.918], [-2.178, 2.729, 18.932]]}}, {"contact_face": "(111)", "contact_strains_percent": [3.4, 3.4], "area_angstrom2": 57.4, "formula": "C63Ca20Si64", "electron_barrier_eV": 1.19, "hole_barrier_eV": 1.95, "interface_energy_J_per_m2": 1.11, "rough_electron_barrier_at_the_opposite_face_eV": 2.83, "k_mesh": [4, 4, 1], "largest_force_eV_per_angstrom": 0.155, "relaxation_settled": true, "thickest_mixed_layer_angstrom": 0.0, "contact_atoms": 20, "contact_atoms_over_3.6_angstrom_from_the_semiconductors": 11, "structure_from_the_learned_potential": {"lattice_angstrom": [[-1.538, 7.991, 0.0], [-6.152, -5.327, 0.0], [-2.355, -3.159, 38.366]], "species": ["Ca", "Ca", "Ca", "Ca", "C", "C", "C", "C", "C", "C", "C", "Si", "Si", "Si", "Si", "Si", "Si", "Si", "C", "C", "C", "C", "C", "C", "C", "Si", "Si", "Si", "Si", "Si", "Si", "Si", "C", "C", "C", "C", "C", "C", "C", "Si", "Si", "Si", "Si", "Si", "Si", "Si", "C", "C", "C", "C", "C", "C", "C", "Si", "Si", "Si", "Si", "Si", "Si", "Si", "C", "C", "C", "C", "C", "C", "C", "Si", "Si", "Si", "Si", "Si", "Si", "Si", "C", "C", "C", "C", "C", "C", "C", "Si", "Si", "Si", "Si", "Si", "Si", "Si", "C", "C", "C", "C", "C", "C", "C", "Si", "Si", "Si", "Si", "Si", "Si", "Si", "C", "C", "C", "C", "C", "C", "C", "Si", "Si", "Si", "Si", "Si", "Si", "Si", "C", "C", "C", "C", "C", "C", "C", "Si", "Si", "Si", "Si", "Si", "Si", "Si", "Si", "Ca", "Ca", "Ca", "Ca", "Ca", "Ca", "Ca", "Ca", "Ca", "Ca", "Ca", "Ca", "Ca", "Ca", "Ca", "Ca"], "cartesian_positions_angstrom": [[-1.544, -0.879, -12.339], [-4.812, 0.548, -12.202], [-4.825, -4.102, -12.215], [-2.682, 3.562, -12.204], [-4.618, 2.661, -10.541], [-0.032, 0.008, -10.43], [-3.075, -0.032, -10.428], [-3.057, 5.343, -10.43], [-6.14, -0.002, -10.351], [-4.626, -2.681, -10.358], [-1.551, 2.675, -10.352], [-6.178, 1.782, -9.836], [-3.075, 1.75, -9.836], [-4.601, 4.453, -9.839], [-4.612, -0.934, -9.79], [-6.195, -3.538, -9.792], [-1.507, 4.464, -9.789], [-1.542, -0.892, -9.724], [-3.089, 1.771, -7.887], [-6.148, 1.786, -7.887], [-4.606, 4.428, -7.888], [-4.608, -0.894, -7.854], [-6.156, -3.557, -7.854], [-1.539, 4.442, -7.853], [-1.538, -0.89, -7.837], [-3.075, 3.545, -7.266], [-6.148, 3.552, -7.266], [-4.617, 0.886, -7.266], [-6.151, -1.779, -7.251], [-3.08, -1.791, -7.25], [-1.546, 0.896, -7.25], [-1.524, 6.215, -7.25], [-1.541, 0.889, -5.344], [-3.075, 3.548, -5.352], [-6.151, -1.777, -5.344], [-1.534, 6.217, -5.344], [-3.074, -1.782, -5.344], [-4.615, 0.888, -5.351], [-6.148, 3.552, -5.351], [-6.15, -3.553, -4.735], [-1.538, 4.437, -4.735], [-4.614, -0.888, -4.736], [-6.149, 1.777, -4.734], [-1.537, -0.889, -4.734], [-3.078, 1.775, -4.734], [-4.611, 4.435, -4.734], [-6.152, -3.552, -2.836], [-1.538, 4.44, -2.836], [-4.614, -0.888, -2.836], [-6.152, 1.776, -2.836], [-1.538, -0.888, -2.836], [-3.076, 1.776, -2.836], [-4.614, 4.44, -2.836], [-4.614, -2.664, -2.205], [-6.152, 0.0, -2.205], [-3.076, 0.0, -2.205], [-4.614, 2.664, -2.205], [0.0, 0.0, -2.205], [-1.538, 2.664, -2.205], [-3.076, 5.327, -2.205], [-4.614, -2.664, -0.312], [-6.152, 0.0, -0.312], [-3.076, 0.0, -0.312], [-4.614, 2.664, -0.312], [0.0, 0.0, -0.312], [-1.538, 2.664, -0.312], [-3.076, 5.327, -0.312], [-6.152, -3.552, 0.312], [-1.538, 4.44, 0.312], [-4.614, -0.888, 0.312], [-6.152, 1.776, 0.312], [-1.538, -0.888, 0.312], [-3.076, 1.776, 0.312], [-4.614, 4.44, 0.312], [-6.152, -3.552, 2.199], [-1.538, 4.44, 2.199], [-4.614, -0.888, 2.199], [-6.152, 1.776, 2.199], [-1.538, -0.888, 2.199], [-3.076, 1.776, 2.199], [-4.614, 4.44, 2.199], [-1.538, 0.888, 2.83], [-3.076, 3.552, 2.83], [-6.152, -1.776, 2.83], [-1.538, 6.215, 2.83], [-3.076, -1.776, 2.83], [-4.614, 0.888, 2.83], [-6.152, 3.552, 2.83], [-1.536, 0.888, 4.729], [-3.076, 3.554, 4.728], [-6.149, -1.774, 4.728], [-1.536, 6.227, 4.727], [-3.074, -1.774, 4.741], [-4.622, 0.882, 4.727], [-6.139, 3.546, 4.727], [-6.135, -3.559, 5.329], [-1.537, 4.457, 5.329], [-4.616, -0.889, 5.361], [-6.15, 1.776, 5.363], [-1.535, -0.884, 5.36], [-3.089, 1.768, 5.329], [-4.61, 4.439, 5.36], [-6.127, -3.561, 7.213], [-3.096, 1.762, 7.212], [-1.54, 4.467, 7.212], [-1.534, -0.884, 7.268], [-4.615, -0.884, 7.27], [-4.611, 4.44, 7.269], [-6.148, 1.778, 7.282], [-1.537, 2.666, 7.706], [-4.608, -2.656, 7.89], [-3.071, -0.005, 7.892], [-3.081, 5.332, 7.892], [-4.608, 2.666, 7.898], [-7.688, 2.668, 7.897], [-6.154, 0.0, 7.898], [-1.539, 2.664, 9.515], [-4.615, -2.637, 9.816], [-3.053, -0.01, 9.819], [-3.097, 5.317, 9.819], [-6.145, -5.3, 9.839], [-4.596, 2.65, 9.842], [-6.176, -0.006, 9.842], [-6.215, -3.475, 10.278], [-2.98, 1.796, 10.28], [-1.571, 4.348, 10.279], [-4.608, -0.859, 10.519], [-1.513, -0.901, 10.521], [-4.641, 4.432, 10.52], [-6.152, 1.779, 10.531], [-1.543, 2.672, 12.176], [-6.117, -4.874, 13.012], [-4.254, 2.428, 13.0], [-6.552, -0.188, 12.997], [-3.057, -1.778, 13.115], [-4.62, 0.091, 16.306], [-1.575, 2.712, 15.874], [-5.462, 4.035, 16.312], [-2.3, 6.658, 16.318], [-5.452, -2.182, 19.386], [-2.321, 0.508, 19.408], [-6.172, 1.816, 19.484], [-3.104, 4.454, 19.395], [-6.177, -4.435, 22.616], [-3.146, -1.744, 22.582], [-6.956, -0.42, 22.602], [-3.845, 2.294, 22.636]]}, "structure_relaxed_in_r2scan": {"lattice_angstrom": [[-1.538, 7.991, 0.0], [-6.152, -5.327, 0.0], [-2.341, -3.075, 38.237]], "species": ["Ca", "Ca", "Ca", "Ca", "C", "C", "C", "C", "C", "C", "C", "Si", "Si", "Si", "Si", "Si", "Si", "Si", "C", "C", "C", "C", "C", "C", "C", "Si", "Si", "Si", "Si", "Si", "Si", "Si", "C", "C", "C", "C", "C", "C", "C", "Si", "Si", "Si", "Si", "Si", "Si", "Si", "C", "C", "C", "C", "C", "C", "C", "Si", "Si", "Si", "Si", "Si", "Si", "Si", "C", "C", "C", "C", "C", "C", "C", "Si", "Si", "Si", "Si", "Si", "Si", "Si", "C", "C", "C", "C", "C", "C", "C", "Si", "Si", "Si", "Si", "Si", "Si", "Si", "C", "C", "C", "C", "C", "C", "C", "Si", "Si", "Si", "Si", "Si", "Si", "Si", "C", "C", "C", "C", "C", "C", "C", "Si", "Si", "Si", "Si", "Si", "Si", "Si", "C", "C", "C", "C", "C", "C", "C", "Si", "Si", "Si", "Si", "Si", "Si", "Si", "Si", "Ca", "Ca", "Ca", "Ca", "Ca", "Ca", "Ca", "Ca", "Ca", "Ca", "Ca", "Ca", "Ca", "Ca", "Ca", "Ca"], "cartesian_positions_angstrom": [[-1.535, -0.885, -12.309], [-4.784, 0.584, -12.149], [-4.792, -4.142, -12.154], [-2.725, 3.554, -12.153], [-4.614, 2.664, -10.538], [-0.027, 0.01, -10.431], [-3.072, -0.029, -10.431], [-3.054, 5.345, -10.433], [-6.136, -0.0, -10.34], [-4.623, -2.678, -10.343], [-1.545, 2.678, -10.34], [-6.179, 1.785, -9.817], [-3.071, 1.748, -9.818], [-4.594, 4.458, -9.819], [-4.602, -0.937, -9.771], [-6.198, -3.539, -9.772], [-1.504, 4.472, -9.77], [-1.538, -0.889, -9.708], [-3.085, 1.778, -7.887], [-6.144, 1.782, -7.887], [-4.611, 4.429, -7.888], [-4.61, -0.89, -7.857], [-6.155, -3.555, -7.857], [-1.538, 4.444, -7.856], [-1.538, -0.888, -7.838], [-3.077, 3.551, -7.259], [-6.151, 3.55, -7.259], [-4.614, 0.888, -7.259], [-6.152, -1.777, -7.245], [-3.079, -1.788, -7.246], [-1.547, 0.896, -7.246], [-1.526, 6.218, -7.245], [-1.544, 0.889, -5.346], [-3.077, 3.551, -5.352], [-6.152, -1.775, -5.342], [-1.535, 6.22, -5.345], [-3.074, -1.781, -5.346], [-4.614, 0.889, -5.352], [-6.151, 3.551, -5.352], [-6.152, -3.552, -4.733], [-1.539, 4.44, -4.732], [-4.613, -0.888, -4.733], [-6.148, 1.777, -4.731], [-1.538, -0.888, -4.731], [-3.079, 1.778, -4.731], [-4.614, 4.436, -4.73], [-6.152, -3.552, -2.836], [-1.538, 4.44, -2.836], [-4.614, -0.888, -2.836], [-6.152, 1.776, -2.836], [-1.538, -0.888, -2.836], [-3.076, 1.776, -2.836], [-4.614, 4.44, -2.836], [-4.614, -2.664, -2.205], [-6.152, 0.0, -2.205], [-3.076, 0.0, -2.205], [-4.614, 2.664, -2.205], [0.0, 0.0, -2.205], [-1.538, 2.664, -2.205], [-3.076, 5.327, -2.205], [-4.614, -2.664, -0.312], [-6.152, 0.0, -0.312], [-3.076, 0.0, -0.312], [-4.614, 2.664, -0.312], [0.0, 0.0, -0.312], [-1.538, 2.664, -0.312], [-3.076, 5.327, -0.312], [-6.152, -3.552, 0.312], [-1.538, 4.44, 0.312], [-4.614, -0.888, 0.312], [-6.152, 1.776, 0.312], [-1.538, -0.888, 0.312], [-3.076, 1.776, 0.312], [-4.614, 4.44, 0.312], [-6.152, -3.552, 2.199], [-1.538, 4.44, 2.199], [-4.614, -0.888, 2.199], [-6.152, 1.776, 2.199], [-1.538, -0.888, 2.199], [-3.076, 1.776, 2.199], [-4.614, 4.44, 2.199], [-1.538, 0.888, 2.83], [-3.076, 3.552, 2.83], [-6.152, -1.776, 2.83], [-1.538, 6.215, 2.83], [-3.076, -1.776, 2.83], [-4.614, 0.888, 2.83], [-6.152, 3.552, 2.83], [-1.538, 0.888, 4.732], [-3.076, 3.552, 4.732], [-6.15, -1.775, 4.732], [-1.539, 6.229, 4.731], [-3.076, -1.776, 4.746], [-4.625, 0.882, 4.73], [-6.14, 3.546, 4.731], [-6.138, -3.559, 5.333], [-1.537, 4.456, 5.332], [-4.616, -0.888, 5.364], [-6.152, 1.776, 5.366], [-1.538, -0.884, 5.364], [-3.09, 1.768, 5.333], [-4.61, 4.437, 5.364], [-6.129, -3.561, 7.216], [-3.097, 1.763, 7.216], [-1.54, 4.466, 7.215], [-1.534, -0.888, 7.273], [-4.616, -0.883, 7.272], [-4.617, 4.436, 7.273], [-6.154, 1.777, 7.29], [-1.539, 2.665, 7.711], [-4.612, -2.655, 7.895], [-3.07, -0.004, 7.894], [-3.084, 5.325, 7.893], [-4.609, 2.66, 7.908], [-7.691, 2.672, 7.908], [-6.158, -0.001, 7.906], [-1.543, 2.666, 9.524], [-4.622, -2.637, 9.811], [-3.054, -0.007, 9.811], [-3.096, 5.312, 9.809], [-6.148, -5.297, 9.854], [-4.595, 2.645, 9.854], [-6.183, -0.005, 9.852], [-6.212, -3.468, 10.286], [-2.982, 1.785, 10.288], [-1.582, 4.354, 10.286], [-4.61, -0.856, 10.528], [-1.521, -0.91, 10.53], [-4.645, 4.436, 10.532], [-6.155, 1.779, 10.533], [-1.539, 2.663, 12.184], [-6.185, -4.954, 12.902], [-4.28, 2.495, 12.91], [-6.473, -0.208, 12.906], [-3.106, -1.751, 13.057], [-4.57, 0.077, 16.313], [-1.524, 2.675, 15.715], [-5.476, 4.022, 16.301], [-2.255, 6.653, 16.27], [-5.466, -2.181, 19.279], [-2.297, 0.505, 19.335], [-6.13, 1.813, 19.477], [-3.085, 4.426, 19.358], [-6.151, -4.466, 22.573], [-3.145, -1.737, 22.51], [-6.959, -0.401, 22.531], [-3.81, 2.307, 22.559]]}}, {"contact_face": "(110)", "contact_strains_percent": [4.2, -4.3], "area_angstrom2": 65.5, "formula": "C67Ca21Si65", "electron_barrier_eV": 1.04, "hole_barrier_eV": 2.09, "interface_energy_J_per_m2": 1.35, "rough_electron_barrier_at_the_opposite_face_eV": 2.2, "depth_of_the_deepest_atom_whose_bonding_differs_from_the_bulks_angstrom": 5.1, "k_mesh": [6, 2, 1], "largest_force_eV_per_angstrom": 0.068, "relaxation_settled": true, "thickest_mixed_layer_angstrom": 2.6, "contact_atoms": 21, "contact_atoms_over_3.6_angstrom_from_the_semiconductors": 4, "structure_from_the_learned_potential": {"lattice_angstrom": [[0.0, 5.327, 0.0], [-12.303, 0.0, 0.0], [-0.831, -0.582, 33.348]], "species": ["Si", "Ca", "Ca", "Ca", "Ca", "Ca", "Ca", "C", "C", "C", "C", "C", "C", "C", "C", "Si", "Si", "Si", "Si", "Si", "Si", "Si", "Si", "C", "C", "C", "C", "C", "C", "C", "C", "Si", "Si", "Si", "Si", "Si", "Si", "Si", "Si", "C", "C", "C", "C", "C", "C", "C", "C", "Si", "Si", "Si", "Si", "Si", "Si", "Si", "Si", "C", "C", "C", "C", "C", "C", "C", "C", "Si", "Si", "Si", "Si", "Si", "Si", "Si", "Si", "C", "C", "C", "C", "C", "C", "C", "C", "Si", "Si", "Si", "Si", "Si", "Si", "Si", "Si", "C", "C", "C", "C", "C", "C", "C", "C", "Si", "Si", "Si", "Si", "Si", "Si", "Si", "Si", "C", "C", "C", "C", "C", "C", "C", "C", "Si", "Si", "Si", "Si", "Si", "Si", "Si", "Si", "Si", "C", "Si", "C", "C", "Si", "Si", "C", "C", "Si", "Si", "C", "C", "Si", "Si", "C", "C", "Ca", "Ca", "Ca", "Ca", "Ca", "Ca", "C", "C", "Ca", "Ca", "Ca", "Ca", "Ca", "Ca", "Ca", "Ca", "Ca"], "cartesian_positions_angstrom": [[-6.849, 3.791, -14.605], [-4.751, 3.988, -12.382], [-6.999, 1.123, -12.322], [-8.909, 3.641, -12.317], [-2.342, 1.164, -12.283], [-0.32, 3.65, -12.274], [-10.8, 0.93, -12.199], [-10.774, 2.67, -10.503], [-9.202, 5.325, -10.487], [-7.664, 2.651, -10.426], [-0.037, 5.324, -10.47], [-6.117, 5.32, -10.387], [-1.574, 2.655, -10.411], [-4.612, 2.676, -10.356], [-3.115, -0.004, -10.367], [-9.197, 1.77, -9.823], [-7.642, 4.431, -9.803], [-10.768, 4.428, -9.83], [-0.038, 1.769, -9.81], [-6.115, 1.782, -9.758], [-1.592, 4.436, -9.787], [-4.614, 4.452, -9.704], [-3.119, 1.79, -9.732], [-9.234, 1.772, -7.909], [-10.765, 4.439, -7.918], [-7.694, 4.437, -7.886], [-12.3, 1.773, -7.9], [-6.155, 1.773, -7.85], [-1.537, 4.438, -7.874], [-4.617, 4.438, -7.814], [-3.076, 1.775, -7.836], [-9.228, 3.548, -7.275], [-10.764, 0.884, -7.276], [-7.694, 0.883, -7.259], [-12.302, 3.549, -7.27], [-6.16, 3.548, -7.232], [-1.534, 0.885, -7.249], [-4.618, 0.89, -7.217], [-3.072, 3.552, -7.225], [-12.299, 3.549, -5.362], [-1.532, 0.887, -5.348], [-9.231, 3.549, -5.365], [-10.765, 0.884, -5.367], [-6.157, 3.552, -5.336], [-7.695, 0.887, -5.354], [-3.071, 3.553, -5.333], [-4.614, 0.891, -5.328], [-10.764, 4.438, -4.737], [-12.299, 1.774, -4.735], [-7.695, 4.439, -4.731], [-9.23, 1.774, -4.736], [-4.615, 4.439, -4.723], [-6.157, 1.775, -4.725], [-1.532, 4.438, -4.729], [-3.072, 1.775, -4.724], [-10.765, 4.44, -2.836], [-12.303, 1.776, -2.836], [-7.69, 4.44, -2.836], [-9.227, 1.776, -2.836], [-4.614, 4.44, -2.836], [-6.152, 1.776, -2.836], [-1.538, 4.44, -2.836], [-3.076, 1.776, -2.836], [-9.227, 5.327, -2.205], [-10.765, 2.664, -2.205], [-6.152, 5.327, -2.205], [-7.69, 2.664, -2.205], [-3.076, 5.327, -2.205], [-4.614, 2.664, -2.205], [0.0, 0.0, -2.205], [-1.538, 2.664, -2.205], [-9.227, 5.327, -0.312], [-10.765, 2.664, -0.312], [-6.152, 5.327, -0.312], [-7.69, 2.664, -0.312], [-3.076, 5.327, -0.312], [-4.614, 2.664, -0.312], [0.0, 0.0, -0.312], [-1.538, 2.664, -0.312], [-10.765, 4.44, 0.312], [-12.303, 1.776, 0.312], [-7.69, 4.44, 0.312], [-9.227, 1.776, 0.312], [-4.614, 4.44, 0.312], [-6.152, 1.776, 0.312], [-1.538, 4.44, 0.312], [-3.076, 1.776, 0.312], [-10.765, 4.44, 2.199], [-12.303, 1.776, 2.199], [-7.69, 4.44, 2.199], [-9.227, 1.776, 2.199], [-4.614, 4.44, 2.199], [-6.152, 1.776, 2.199], [-1.538, 4.44, 2.199], [-3.076, 1.776, 2.199], [-12.303, 3.552, 2.83], [-1.538, 0.888, 2.83], [-9.227, 3.552, 2.83], [-10.765, 0.888, 2.83], [-6.152, 3.552, 2.83], [-7.69, 0.888, 2.83], [-3.076, 3.552, 2.83], [-4.614, 0.888, 2.83], [-12.303, 3.534, 4.873], [-1.538, 0.853, 4.678], [-9.234, 3.541, 4.821], [-10.766, 0.851, 4.68], [-6.154, 3.611, 4.717], [-7.66, 0.908, 4.683], [-3.07, 3.542, 4.819], [-4.646, 0.908, 4.68], [-10.758, 4.46, 5.465], [-12.304, 1.697, 5.334], [-7.683, 4.485, 5.367], [-9.224, 1.706, 5.317], [-4.622, 4.484, 5.363], [-6.153, 1.858, 5.314], [-1.545, 4.462, 5.463], [-3.083, 1.707, 5.308], [-6.15, 0.308, 7.675], [-6.153, 2.078, 7.183], [-3.166, 0.703, 7.407], [-4.59, 4.738, 7.253], [-7.714, 4.736, 7.26], [-9.141, 0.697, 7.426], [-12.299, 0.738, 7.472], [-1.569, 4.894, 7.435], [-10.732, 4.888, 7.438], [-4.862, 3.09, 8.222], [-7.44, 3.083, 8.222], [-3.235, 2.197, 8.622], [-9.068, 2.183, 8.646], [-1.628, 3.303, 8.656], [-10.669, 3.311, 8.669], [-12.298, 2.239, 8.712], [-6.146, 3.32, 9.66], [-6.194, 0.569, 10.436], [-1.806, 0.671, 9.948], [-10.57, 0.694, 10.0], [-4.043, 3.171, 11.132], [-8.18, 3.171, 11.113], [-12.234, 3.3, 11.454], [-0.207, 0.632, 11.701], [-11.488, 0.727, 12.474], [-9.455, 0.549, 13.743], [-1.613, 0.562, 13.768], [-5.535, 0.549, 13.979], [-11.647, 3.168, 15.695], [-3.488, 3.207, 15.854], [-7.573, 3.207, 15.8], [-1.354, 0.503, 17.735], [-5.757, 0.594, 17.892], [-9.464, 0.516, 17.8]]}, "structure_relaxed_in_r2scan": {"lattice_angstrom": [[0.0, 5.327, 0.0], [-12.303, 0.0, 0.0], [-0.798, -0.703, 33.175]], "species": ["Si", "Ca", "Ca", "Ca", "Ca", "Ca", "Ca", "C", "C", "C", "C", "C", "C", "C", "C", "Si", "Si", "Si", "Si", "Si", "Si", "Si", "Si", "C", "C", "C", "C", "C", "C", "C", "C", "Si", "Si", "Si", "Si", "Si", "Si", "Si", "Si", "C", "C", "C", "C", "C", "C", "C", "C", "Si", "Si", "Si", "Si", "Si", "Si", "Si", "Si", "C", "C", "C", "C", "C", "C", "C", "C", "Si", "Si", "Si", "Si", "Si", "Si", "Si", "Si", "C", "C", "C", "C", "C", "C", "C", "C", "Si", "Si", "Si", "Si", "Si", "Si", "Si", "Si", "C", "C", "C", "C", "C", "C", "C", "C", "Si", "Si", "Si", "Si", "Si", "Si", "Si", "Si", "C", "C", "C", "C", "C", "C", "C", "C", "Si", "Si", "Si", "Si", "Si", "Si", "Si", "Si", "Si", "C", "Si", "C", "C", "Si", "Si", "C", "C", "Si", "Si", "C", "C", "Si", "Si", "C", "C", "Ca", "Ca", "Ca", "Ca", "Ca", "Ca", "C", "C", "Ca", "Ca", "Ca", "Ca", "Ca", "Ca", "Ca", "Ca", "Ca"], "cartesian_positions_angstrom": [[-6.865, 3.887, -14.564], [-4.692, 4.008, -12.374], [-7.024, 1.094, -12.268], [-8.928, 3.628, -12.268], [-2.29, 1.137, -12.262], [-0.275, 3.635, -12.228], [-10.782, 0.923, -12.133], [-10.77, 2.68, -10.503], [-9.192, 5.333, -10.482], [-7.661, 2.656, -10.418], [-0.034, 5.331, -10.468], [-6.105, 5.324, -10.381], [-1.571, 2.659, -10.419], [-4.61, 2.676, -10.358], [-3.116, -0.005, -10.376], [-9.188, 1.779, -9.806], [-7.628, 4.435, -9.793], [-10.761, 4.432, -9.817], [-0.042, 1.776, -9.8], [-6.106, 1.788, -9.746], [-1.599, 4.438, -9.785], [-4.611, 4.456, -9.697], [-3.122, 1.791, -9.735], [-9.232, 1.775, -7.9], [-10.764, 4.442, -7.912], [-7.69, 4.438, -7.882], [-12.298, 1.774, -7.897], [-6.152, 1.774, -7.848], [-1.536, 4.438, -7.877], [-4.613, 4.436, -7.818], [-3.075, 1.774, -7.843], [-9.225, 3.551, -7.27], [-10.763, 0.889, -7.272], [-7.691, 0.885, -7.255], [-12.303, 3.552, -7.27], [-6.157, 3.549, -7.231], [-1.536, 0.885, -7.252], [-4.616, 0.889, -7.22], [-3.07, 3.55, -7.228], [-12.299, 3.55, -5.362], [-1.532, 0.887, -5.35], [-9.231, 3.55, -5.361], [-10.766, 0.884, -5.364], [-6.156, 3.552, -5.335], [-7.695, 0.887, -5.351], [-3.07, 3.553, -5.334], [-4.614, 0.891, -5.329], [-10.765, 4.438, -4.736], [-12.3, 1.775, -4.734], [-7.694, 4.439, -4.73], [-9.23, 1.774, -4.735], [-4.614, 4.44, -4.724], [-6.156, 1.776, -4.725], [-1.532, 4.44, -4.73], [-3.071, 1.776, -4.725], [-10.765, 4.44, -2.836], [-12.303, 1.776, -2.836], [-7.69, 4.44, -2.836], [-9.227, 1.776, -2.836], [-4.614, 4.44, -2.836], [-6.152, 1.776, -2.836], [-1.538, 4.44, -2.836], [-3.076, 1.776, -2.836], [-9.227, 5.327, -2.205], [-10.765, 2.664, -2.205], [-6.152, 5.327, -2.205], [-7.69, 2.664, -2.205], [-3.076, 5.327, -2.205], [-4.614, 2.664, -2.205], [0.0, 0.0, -2.205], [-1.538, 2.664, -2.205], [-9.227, 5.327, -0.312], [-10.765, 2.664, -0.312], [-6.152, 5.327, -0.312], [-7.69, 2.664, -0.312], [-3.076, 5.327, -0.312], [-4.614, 2.664, -0.312], [0.0, 0.0, -0.312], [-1.538, 2.664, -0.312], [-10.765, 4.44, 0.312], [-12.303, 1.776, 0.312], [-7.69, 4.44, 0.312], [-9.227, 1.776, 0.312], [-4.614, 4.44, 0.312], [-6.152, 1.776, 0.312], [-1.538, 4.44, 0.312], [-3.076, 1.776, 0.312], [-10.765, 4.44, 2.199], [-12.303, 1.776, 2.199], [-7.69, 4.44, 2.199], [-9.227, 1.776, 2.199], [-4.614, 4.44, 2.199], [-6.152, 1.776, 2.199], [-1.538, 4.44, 2.199], [-3.076, 1.776, 2.199], [-12.303, 3.552, 2.83], [-1.538, 0.888, 2.83], [-9.227, 3.552, 2.83], [-10.765, 0.888, 2.83], [-6.152, 3.552, 2.83], [-7.69, 0.888, 2.83], [-3.076, 3.552, 2.83], [-4.614, 0.888, 2.83], [-12.303, 3.542, 4.864], [-1.537, 0.856, 4.674], [-9.234, 3.547, 4.815], [-10.768, 0.857, 4.676], [-6.154, 3.606, 4.722], [-7.665, 0.907, 4.689], [-3.071, 3.547, 4.813], [-4.643, 0.906, 4.686], [-10.76, 4.465, 5.466], [-12.305, 1.705, 5.331], [-7.69, 4.482, 5.369], [-9.232, 1.713, 5.316], [-4.618, 4.481, 5.365], [-6.154, 1.85, 5.308], [-1.545, 4.465, 5.465], [-3.075, 1.712, 5.308], [-6.149, 0.288, 7.641], [-6.154, 2.064, 7.186], [-3.155, 0.701, 7.423], [-4.581, 4.724, 7.266], [-7.725, 4.725, 7.273], [-9.156, 0.699, 7.44], [-12.306, 0.736, 7.493], [-1.567, 4.879, 7.432], [-10.741, 4.876, 7.437], [-4.858, 3.061, 8.222], [-7.448, 3.059, 8.224], [-3.252, 2.156, 8.686], [-9.055, 2.148, 8.712], [-1.622, 3.293, 8.731], [-10.691, 3.302, 8.738], [-12.308, 2.166, 8.79], [-6.15, 3.332, 9.644], [-6.247, 0.52, 10.431], [-1.812, 0.622, 9.984], [-10.56, 0.66, 10.024], [-4.059, 3.115, 11.081], [-8.196, 3.128, 11.068], [-12.298, 3.248, 11.393], [-0.162, 0.564, 11.779], [-11.499, 0.75, 12.59], [-9.383, 0.519, 13.747], [-1.616, 0.528, 13.832], [-5.407, 0.518, 13.936], [-11.57, 3.124, 15.656], [-3.466, 3.176, 16.146], [-7.512, 3.177, 15.655], [-1.203, 0.472, 17.668], [-5.813, 0.549, 17.772], [-9.424, 0.488, 17.67]]}}], "notes_on_the_results": {"notes": ["in 1 of its 3 cells the two crystals have mixed, so the interface isn't abrupt: the barrier there is that of the mixed layer found, and not of the contact's own crystal and face, and the interface energy includes the heat of that reaction, as far as this thin cell and short search let it go", "the search could add or remove atoms at the chemical potentials given, as if from a reservoir, and the interface energy includes what that gained; had the two crystals been their only source, with pure elements left over, the same cells would give 1.23 J/m², or less if those elements reacted in turn"]}, "run_times": ["structure search with the learned potential PET-MAD, 3 runs (147 to 191 atoms): 700 to 820 s each on 16 vCPUs (AMD EPYC).", "r²SCAN relaxation in our DFT code, 3 runs (147 to 191 atoms): 423 to 679 s each on 16 vCPUs (AMD EPYC, Intel Xeon).", "r²SCAN single point in our DFT code (191 atoms): 528 s on 16 vCPUs (AMD EPYC).", "r²SCAN single point in our DFT code, 2 runs (147 to 153 atoms): 94 to 135 s each on 16 vCPUs (AMD EPYC)."]}